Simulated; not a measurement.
{"formula": "BeSiP2", "space_group": "I-42d", "property": "surface energy and band edges", "of": {"face": "(1 1 0)", "termination": "BeSiP2, with BeSiP2 at 1.81 Å beneath it as cut"}, "method": {"name": "r²SCAN on a slab, with HSE06 for the band edges that are marked so", "program": "dft", "known_error": "In our tests on ten faces, ionisation energies were on average 0.4 eV off in HSE06 and 0.8 in r²SCAN, and up to 1.1 and 1.7 too low (MgO), and seven faces' affinities 0.3 and 0.4 eV off on average, and up to 0.9 and 1.2; the surface energy is untested."}, "notes": ["The band edges are the crystal's own, and leave out the face's states in the gap.", "The cut breaks 5.4 Be–P (2.17 Å) and 5.4 Si–P (2.25 Å) bonds per nm², for the two new faces together.", "The slab is bare and stoichiometric. A learned potential (PET-OMat) chose its cut and starting positions, from which r²SCAN relaxed it, with its middle held. A reconstruction may have been missed.", "The remaining notes are on the crystal's structure and ground state.", "The gap in r²SCAN is typically 20 to 30% too narrow, by our tests."], "values": {"surface_energy_J_per_m2": 1.21, "ionisation_energy_eV": 5.76, "electron_affinity_eV": 4.3, "ionisation_energy_hse06_eV": 6.03, "electron_affinity_hse06_eV": 4.16, "gap_at_face_eV": 0.84, "empty_surface_states_below_conduction_bottom_eV": 0.62, "tensile_surface_stress_averaged_over_directions_N_per_m": 0.7, "outer_atoms_move_out_from_slab_middle_A": {"P": {"least": 0.06, "greatest": 0.27}, "Be": -0.39, "Si": -0.41}}, "structure": {"cell": {"a": 5.117, "c": 10.201}, "sites": [["Be", "4a", 0, 0, 0], ["Si", "4b", 0, 0, 0.5], ["P", "8d", 0.2367, 0.25, 0.125]], "relaxed_in": "r²SCAN", "starting_structure": "a calculated one from the Alexandria database", "slab": {"atoms": 40, "thickness_A": 18.1, "surface_cell": {"a": 6.25, "b": 6.25, "gamma": 109.3}}}, "ground_state": {"method": "r²SCAN", "program": "dft", "energy_above_hull_meV_per_atom": 0, "magnetic_order": "none"}, "run_times": {"this_property": ["The learned potential PET-OMat, first guess at the structure, which DFT may not use (8 atoms): 10 s on 4 vCPUs (AMD EPYC).", "The learned potential PET-OMat, screening and relaxations of candidate slabs, 3 runs (at most 128 atoms): from 39 s (1 face) to 3.0 min (13 faces) on 16 vCPUs (AMD EPYC), summing to 4.8 min.", "r²SCAN relaxation in a fixed cell, 11 runs (cell with vacuum): from 9 s (24 atoms, 9 k-points, 5 steps) to 64 s (40 atoms, 48 k-points, 6 steps) on 16 vCPUs (AMD EPYC), summing to 5.3 min.", "r²SCAN single point, 9 runs: from 7 s (8 atoms, 112 k-points) to 53 s (8 atoms, 1,485 k-points) on 4 vCPUs (AMD EPYC), summing to 2.9 min.", "r²SCAN single point, 19 runs: from 9 s (48 atoms, 4 k-points, cell with vacuum) to 74 s (40 atoms, 99 k-points, cell with vacuum) on 16 vCPUs (AMD EPYC), summing to 8.9 min.", "r²SCAN single point with band energies, 4 runs (cell with vacuum): from 37 s (40 atoms, 16 k-points, bands at 20 k-points) to 77 s (80 atoms, 12 k-points, bands at 17 k-points) on 16 vCPUs (AMD EPYC), summing to 4.0 min.", "r²SCAN single point with band energies, 2 runs (8 atoms, bands at 1 k-point): 5 s (147 k-points) and 6 s (75 k-points) on 4 vCPUs (AMD EPYC).", "HSE06 single point with band energies (8 atoms, 147 k-points, bands at 2 k-points): 31 s on 16 vCPUs (Intel Xeon).", "HSE06 single point, 5 runs (cell with vacuum): from 46 s (24 atoms, 4 k-points) to 12 min (48 atoms, 8 k-points) on 16 vCPUs (AMD EPYC), summing to 28 min.", "Together these used 14 vCPU-hours.", "These runs were for 6 cuts of its faces together."]}}